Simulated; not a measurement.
{"formula": "Cu2GeF6", "space_group": "P4_2/mnm", "property": "electric field gradients and quadrupole couplings", "method": {"name": "r²SCAN", "program": "dft", "known_error": "In our tests on 74 crystals, 83 quadrupole couplings of various elements lay typically 10% from the measured ones, and within 25% four times in five, though small ones can be far off."}, "notes": ["The gradients are for atoms at rest. Vzz is the tensor's principal value of largest size. A coupling is the size of eQVzz/h, for the isotope's tabulated quadrupole moment Q (Stone, IAEA, INDC(NDS)-0833, 2021). A site's number counts its element's sites in the structure's order.", "The remaining notes are on the crystal's structure and ground state.", "r²SCAN puts Cu's and Ag's filled d levels too high, so such a compound's gap is typically 1 to 2 eV too narrow, and can close."], "caution": "Some of these results are doubtful; see the notes after them.", "structure": {"cell": {"a": 4.971, "c": 9.049}, "sites": [["Cu", "4e", 0, 0, 0.3527], ["Ge", "2a", 0, 0, 0], ["F", "4f", 0.2567, 0.2567, 0], ["F", "8j", 0.3194, 0.3194, 0.3558]], "relaxed_in": "r²SCAN", "starting_structure": "a calculated one from the Alexandria database"}, "values": {"sites": {"Cu": {"Vzz_1e21_V_per_m2": 1.43, "asymmetry": 0.28, "Vzz_axis": "along c", "isotope": "63Cu", "quadrupole_coupling_size_MHz": 7.59, "highest_NQR_line_MHz": 3.84}, "Ge": {"Vzz_1e21_V_per_m2": 0.46, "asymmetry": 0.22, "isotope": "73Ge", "quadrupole_coupling_size_MHz": 2.18, "highest_NQR_line_MHz": 0.362}, "F1": {"Vzz_1e21_V_per_m2": 16.0, "asymmetry": 0.26}, "F2": {"Vzz_1e21_V_per_m2": 13.1, "asymmetry": 0.53}}}, "ground_state": {"method": "r²SCAN", "program": "dft", "energy_above_hull_meV_per_atom": 151, "magnetic_order": "none"}, "notes_on_the_results": {"notes": ["By Löwdin's projections, Cu's d orbitals hold 9.93 electrons, and dxy + dx²−y² − (dxz + dyz)/2 − dz² is +0.02, with z along the axis of Vzz. These counts move charge from anions to cations, so they compare only between sites with like neighbours, and to about 0.03 electron. A positive imbalance makes Vzz more positive, but uneven p orbitals, which aren't counted, often outweigh it.", "At Ge, F1 and F2, a coarser mesh of k-points may change the gradient by up to a quarter, or by 0.04 × 10²¹ V/m² where it is small."]}, "run_times": {"this_property": ["r²SCAN single point with electric field gradients (18 atoms, 810 k-points): 13 s on 16 vCPUs (AMD EPYC).", "r²SCAN single point with electric field gradients (18 atoms, 384 k-points): 23 s on 4 vCPUs (AMD EPYC).", "r²SCAN single point (18 atoms, 384 k-points): 36 s on 4 vCPUs (AMD EPYC).", "Together these used 7.4 vCPU-minutes."]}}